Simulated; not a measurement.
{"what": "The passage of one Pb atom through graphene with a single C vacancy.", "series": ["Metals through graphene with a single C vacancy (the metal changes)", "Pb through openings in graphene (the opening changes)"], "method": "Plane-wave PAW DFT in our DFT code, with a smooth cutoff about 390 eV, Gaussian smearing of 0.05 eV, a dipole correction and a search for lower electronic states at each minimum and top. Structures, and every value that names no other method, are from r²SCAN+rVV10 on a shifted 2×2 k-mesh, at its own lattice constant. The values of HSE06+rVV10, rev-vdW-DF2, RPBE are single points at those structures, and not their own minima or saddles. HSE06's rVV10 has our DFT code's own fitted damping. RPBE has no dispersion. Each value under energies includes the change that r²SCAN+rVV10 gave on a shifted 4×4 k-mesh. The periodic cell is neutral, with one guest, and the sheet free-standing, with no substrate, metal film or field. Energies are static, with no zero-point or thermal terms, and with collinear spin and no spin–orbit coupling.", "search": "The learned potential PET-MAD-S 1.6 proposed the structures: it dropped the atom on up to ten spots of each face (or of one, where they're alike) and put it at 16 random places in the sheet, all within 2.3 Å of the defect's middle, and relaxed 15 ways through, of which 1 had its minima relaxed in DFT. The minima and tops given here were then relaxed in r²SCAN+rVV10, with every atom free and the cell fixed, the tops by a climbing elastic band. The atom was also dropped into the widest channel in r²SCAN+rVV10 itself. The path is the lowest over all those hops, which may be joined through copies by symmetry. Hops that looked far lower than the highest weren't climbed. No path was tried on which the atom stays behind in place of one of the sheet's, so a lower route may exist.", "lab_check": "The barriers are unchecked, as we found no measured one for a metal's passage through a known opening. Against related measurements, mostly on supported sheets or bulk crystals, r²SCAN+rVV10 missed two of our marks. Taking a top under the free atom's energy plus 0.3 eV as passable, it gave 4 of 5 reported outcomes (3 of them inferred with DFT's help), but not the only one that was blocked, Au at bilayer silica. For K on graphene it gave a binding 46% (0.46 eV) stronger, and a height just over 7% lower, than those on graphite, against marks of 25% and 7%. It met our marks on 6 bond lengths in graphene's holes (1.2% off on average; 4 are EXAFS fits of N-doped carbon powders) and on adatoms' sites and magnetism (5 of 6 right, but not Co's site).", "known_errors": "The search can miss a lower path or minimum. A second one, with other random starts and twice the effort, moved 5 of 58 random cases' barriers by over 0.1 eV: one down by 0.4 eV (53%), and four up by 8 to 14%. Another learned potential led DFT to a barrier over 0.1 eV lower in 2 of 27 (by 4 to 5%), and to such a deeper minimum in 1 of 28 (by 7% of its binding). Cells about twice as large moved 10 barriers by 0.05 eV on average (1.5% of their mean, but 45% of the smallest), and their binding energies by up to 7%, though the cases that depend most on the k-mesh weren't among them. In 4 cases VASP, on the same structures, differed by up to 0.02 eV in the barrier (at most 8%) and up to 0.13 eV in the binding energy (29% of that one).", "definitions": "A minimum counts if the guest has pulled none of the sheet's atoms from its place and lies within 3.1 Å of the defect's axis, or else only where no other was found. A landing is the lowest such one that an atom dropped from that side relaxed into, which can lie within the sheet, or at which the proposed paths stopped at over 0.5 Å from the middle on that side, if the way from there has the same top. A barrier is the path's top over that landing, so it leaves out the energy to get away again afterwards. The binding energy is the free atom's and the empty sheet's, less that of the deepest minimum that counts, which needn't lie on the path. A height is over the sheet's middle plane, as that lies about the atom. The solid metal is fcc Pb.", "empty_sheet": {"cell": "C71", "unstrained_lattice_constant_A": 2.455, "faces_are_alike": true, "widest_straight_channel_radius_to_the_nuclei_A": 1.4, "buckling_A": 0.01, "cell_moment_muB": {"r²SCAN+rVV10": 2.0, "HSE06+rVV10": 2.0, "rev-vdW-DF2": 1.86, "RPBE": 1.96}, "work_function_of_the_upper_face_eV": 4.51, "about": "This is the lowest form that was found from starts near the plain cut. One whose atoms have hopped to other sites could be lower.", "largest_move_as_the_opening_relaxed_A": 0.2}, "free_atom_moment_muB": {"r²SCAN+rVV10": 2.0, "HSE06+rVV10": 2.0, "rev-vdW-DF2": 2.0, "RPBE": 2.0}, "energies": {"barrier_from_above_eV": {"r²SCAN+rVV10": 5.9, "HSE06+rVV10": 5.53, "rev-vdW-DF2": 5.95, "RPBE": 6.17}, "binding_energy_eV": {"r²SCAN+rVV10": 3.48, "HSE06+rVV10": 3.7, "rev-vdW-DF2": 3.65, "RPBE": 2.95}, "top_over_the_free_atom_eV": {"r²SCAN+rVV10": 2.42, "HSE06+rVV10": 1.83, "rev-vdW-DF2": 2.3, "RPBE": 3.22}, "deepest_minimum_over_the_solid_metal_eV": {"r²SCAN+rVV10": -0.38}, "top_over_the_solid_metal_eV": {"r²SCAN+rVV10": 5.52}, "deepest_minimum_over_an_adatom_on_the_perfect_sheet_eV": {"r²SCAN+rVV10": -3.01, "HSE06+rVV10": -3.24, "rev-vdW-DF2": -3.18, "RPBE": -2.98}, "top_over_an_adatom_on_the_perfect_sheet_eV": {"r²SCAN+rVV10": 2.89, "HSE06+rVV10": 2.29, "rev-vdW-DF2": 2.77, "RPBE": 3.19}}, "agreement": {"barrier_from_above": "The 4 functionals span 0.64 eV (11% of r²SCAN+rVV10's value), and agree on the sign.", "binding_energy": "The 4 functionals span 0.75 eV (22% of r²SCAN+rVV10's value), and agree on the sign.", "top_over_the_free_atom": "The 4 functionals span 1.39 eV (57% of r²SCAN+rVV10's value), and agree on the sign."}, "rates": {"about": "log₁₀ of the passages a second of an atom at the upper landing, by Arrhenius's law with an assumed, and not calculated, attempt frequency of 10¹³ per second. It leaves out getting away on the far side, and the atom's leaving by easier ways.", "at_100_C": {"r²SCAN+rVV10": -66.7, "HSE06+rVV10": -61.7, "rev-vdW-DF2": -67.4, "RPBE": -70.3, "spread_in_decades": 8.6}, "at_400_C": {"r²SCAN+rVV10": -31.2, "HSE06+rVV10": -28.4, "rev-vdW-DF2": -31.5, "RPBE": -33.2, "spread_in_decades": 4.8}}, "landing_from_above": {"height_A": 1.88, "nearest_neighbours_A": {"C": [2.25, 2.25, 2.25]}, "guest_hirshfeld_moment_muB": 0.0, "guest_bader_charge_e": 0.79, "largest_move_of_a_sheet_atom_A": 0.84, "cell_moment_muB": {"r²SCAN+rVV10": 0.0, "HSE06+rVV10": 0.0, "rev-vdW-DF2": 0.0, "RPBE": 0.0}, "work_function_of_the_upper_face_eV": 4.46}, "top_of_the_path": {"height_A": -0.07, "nearest_neighbours_A": {"C": [1.94, 1.95, 1.95]}, "guest_hirshfeld_moment_muB": 0.0, "guest_bader_charge_e": 1.31, "largest_move_of_a_sheet_atom_A": 1.04, "cell_moment_muB": {"r²SCAN+rVV10": 0.0, "HSE06+rVV10": 0.0, "rev-vdW-DF2": 0.0, "RPBE": 0.0}, "work_function_of_the_upper_face_eV": 4.27, "energy_of_bending_the_sheet_alone_eV": 4.26}, "path": {"about": "From above to below, in r²SCAN+rVV10, without the finer mesh. Energies count from the landing from above, and the images' include the smearing's entropy.", "steps": [{"minimum_eV": 0.0, "height_A": 1.88, "nearest_neighbours_A": {"C": [2.25, 2.25, 2.25]}}, {"hop": "climbed", "top_eV": 5.88, "images_height_A": [1.88, 1.92, 1.52, -0.07, -1.5, -1.9, -1.92, -1.88], "images_eV": [0.0, 0.09, 1.56, 5.88, 2.02, 0.42, 0.1, 0.0], "images_cell_moment_muB": [0, 0, 0, 0, 0, 0, 0, 0]}, {"minimum_eV": 0.0, "height_A": -1.88, "nearest_neighbours_A": {"C": [2.25, 2.25, 2.25]}}], "crosses_this_far_from_the_axis_A": 0.0}, "structures": {"about": "Cartesian positions in Å, from r²SCAN+rVV10, of the guest and of 24 of the sheet's atoms about its way.", "cell": [[14.728, 0.0, 0.0], [-7.364, 12.755, 0.0], [0.0, 0.0, 14.0]], "empty": ["C 1.19 -0.51 0.00", "C -1.14 1.99 0.00", "C 0.15 1.29 0.00", "C -1.18 3.46 0.00", "C 1.15 -1.98 0.00", "C 2.40 -2.75 0.00", "C 2.46 0.05 0.00", "C 3.68 -0.68 0.00", "C 1.28 2.10 0.00", "C 2.53 1.46 0.00", "C 0.02 4.21 0.00", "C 1.25 3.53 0.00", "C 3.66 -2.09 0.00", "C 3.73 2.15 0.00", "C -3.73 -0.74 0.00", "C -3.72 -2.15 0.00", "C -2.50 -2.86 0.00", "C -2.50 -0.04 0.00", "C -1.37 -0.79 0.00", "C -3.65 2.10 0.00", "C -2.43 1.38 0.00", "C 0.00 -4.21 0.00", "C -1.28 -2.15 0.00", "C -0.02 -2.79 0.00"], "landing_from_above": ["Pb 0.01 0.00 2.33", "C 1.40 -0.80 0.76", "C -1.23 2.18 0.41", "C 0.00 1.60 0.76", "C -1.23 3.56 0.07", "C 1.28 -2.15 0.40", "C 2.47 -2.85 0.04", "C 2.51 -0.03 0.40", "C 3.70 -0.71 0.05", "C 1.23 2.18 0.41", "C 2.47 1.42 0.37", "C 0.00 4.26 -0.01", "C 1.23 3.56 0.07", "C 3.69 -2.13 -0.04", "C 3.67 2.12 0.10", "C -3.70 -0.71 0.07", "C -3.69 -2.13 -0.02", "C -2.47 -2.85 0.06", "C -2.51 -0.03 0.42", "C -1.39 -0.81 0.77", "C -3.67 2.12 0.11", "C -2.47 1.42 0.38", "C 0.00 -4.24 0.09", "C -1.28 -2.15 0.41", "C 0.00 -2.85 0.36"], "top_of_the_path": ["Pb 0.00 0.00 0.15", "C 1.47 -0.85 -0.79", "C -1.22 2.26 0.81", "C 0.11 1.79 0.91", "C -1.24 3.63 0.44", "C 1.27 -2.20 -0.45", "C 2.49 -2.89 -0.35", "C 2.54 0.00 -0.45", "C 3.75 -0.71 -0.35", "C 1.28 2.26 0.29", "C 2.46 1.44 -0.12", "C 0.00 4.30 0.20", "C 1.26 3.64 0.09", "C 3.71 -2.14 -0.35", "C 3.69 2.14 -0.18", "C -3.76 -0.74 0.43", "C -3.72 -2.16 0.19", "C -2.52 -2.91 0.09", "C -2.57 -0.07 0.80", "C -1.50 -0.99 0.91", "C -3.68 2.12 0.53", "C -2.46 1.42 0.81", "C -0.01 -4.26 -0.18", "C -1.31 -2.24 0.28", "C -0.02 -2.85 -0.13"]}, "run_times": ["relaxation with r²SCAN+rVV10 in our DFT code (2 atoms): 4 s on 8 vCPUs (AMD EPYC).", "starting structures, relaxed by the learned potential PET-MAD-S 1.6 (71 atoms): 60 s on 4 vCPUs (AMD EPYC).", "r²SCAN+rVV10 relaxations in our DFT code, with searches for lower electronic states, 18 runs (71 to 72 atoms): 105 to 320 s each on 16 vCPUs (AMD EPYC).", "a search for resting places and paths, by the learned potential PET-MAD-S 1.6 (72 atoms): 328 s on 8 vCPUs (AMD EPYC).", "r²SCAN+rVV10 climbing elastic band in our DFT code, with a search for lower electronic states at its top (72 atoms): 224 s on 16 vCPUs (AMD EPYC).", "single points in our DFT code, with searches for lower electronic states, by r²SCAN+rVV10, rev-vdW-DF2, RPBE, 4 runs (1 to 72 atoms): 116 to 297 s each on 16 vCPUs (AMD EPYC).", "HSE06+rVV10 single point in our DFT code, started from r²SCAN+rVV10's, with searches for lower electronic states (72 atoms): 30 s on one H100.", "HSE06+rVV10 single point in our DFT code, started from r²SCAN+rVV10's, with searches for lower electronic states, 3 runs (1 to 72 atoms): 18 to 27 s each on one H200.", "single points in our DFT code, with searches for lower electronic states, by r²SCAN+rVV10 (71 atoms): 107 s on 16 vCPUs (AMD EPYC).", "r²SCAN+rVV10 relaxation of the solid metal in our DFT code (1 atoms): 6 s on 8 vCPUs (AMD EPYC)."]}